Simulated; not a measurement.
{"formula": "FeCo5", "space_group": "P-1", "property": "magnetocrystalline anisotropy and orbital moments", "method": {"name": "r²SCAN with spin–orbit coupling, in the projected form, by second variation, summed by tetrahedra, without the spins' canting", "program": "dft", "known_error": "On 20 ferromagnetic metals in our tests, given their measured structures and orders, it had the measured easy direction for 16 and the anisotropy constant within a factor of two for 10, but another order can reverse its sign. r²SCAN has no unique form for spins that can tilt. On 60 random magnets with small cells, in the DFT code but with smearing, older PAW data and coarser k-meshes, the spin–orbit part in its multicollinear form, which we trust less, differed from the projected form's by a median of 21%, and had the other sign for 6."}, "notes": ["The anisotropy is for 0 K, and includes the dipolar energy. We haven't tested the orbital moments against measurements.", "An element's sites are numbered as they come in the structure.", "The remaining notes are on the crystal's structure and ground state.", "r²SCAN puts the magnetic metals Cr, Fe and Co too low in energy beside many of their compounds, so one that has been made can seem unstable, most of all where that element is among its competing phases.", "r²SCAN can give a metal moments that are too large, or that the real one lacks, and can choose the wrong order."], "caution": "Some of these results are doubtful; see the notes after them.", "values": {"anisotropy_constant_MJ_per_m3": 0.013, "anisotropy_energy_meV_per_magnetic_atom": 0.0009, "easy_axis": "[1 −0.56 0.14]", "hard_axis": "[1 0.45 −0.24]", "direction_is_clear_of_the_k_point_error": false, "spin_magnetisation_T": 2.18, "orbital_moments_μB": {"spins along [1 −0.56 0.14]": {"Fe": 0.052, "Co1": 0.071, "Co2": 0.071, "Co3": 0.072}, "spins along [0 0.44 1]": {"Fe": 0.053, "Co1": 0.074, "Co2": 0.071, "Co3": 0.072}}}, "structure": {"cell": {"a": 2.436, "b": 4.663, "c": 6.123, "alpha": 77.94, "beta": 82.46, "gamma": 79.98}, "sites": [["Fe", "1a", 0, 0, 0], ["Co", "1e", 0.5, 0.5, 0], ["Co", "2i", 0.1631, 0.167, 0.334], ["Co", "2i", 0.3293, 0.3334, 0.6682]], "relaxed_in": "r²SCAN", "starting_structure": "a calculated one from the Alexandria database"}, "ground_state": {"method": "r²SCAN", "program": "dft", "energy_above_hull_meV_per_atom": 17, "magnetic_order": "ferromagnetic"}, "notes_on_the_results": {"notes": ["Spin–orbit coupling is added to the collinear state by second variation. In r²SCAN the spin moments within atomic spheres are Fe 2.93, Co1 2.04, Co2 2.05, Co3 2.04 μB. The magnetic atoms are taken to be those of Fe, Co1, Co2 and Co3.", "The easiest direction comes out as [1 −0.56 0.14]. Spins along [0 0.44 1] cost 0.0009 meV per magnetic atom more, and along [1 0.45 −0.24], the hardest, 0.0101. The barrier between the first two is K = 0.0129 MJ/m³, to within about 0.0279 from the k-points and how they are summed. K is too near its error, so which direction is easier isn't settled.", "In meV per magnetic atom, the energy along [0 0.44 1] less that along [1 −0.56 0.14] is made of −0.0005 from spin–orbit coupling in second variation with smearing, +0.0007 from removing the smearing and +0.0007 from the dipolar fields between the atoms (without a sample's shape). Half the change in each element's spin–orbit energy is Fe −0.0029, Co +0.0025. That splits what two elements cause together equally between them, and would add up to the first part if second order were exact. The shares leave out what removing the smearing adds, so they are at best a rough guide to which element causes the anisotropy.", "Orbital moments are means over a site's atoms, projected on orthogonalised (Löwdin) atomic orbitals, in second variation, and positive where parallel to the atom's spin.", "The anisotropy field 2|K|/M would be 0.0149 T and the hardness 0.06, but no field, magnetic hardness or energy product is given as a value, since K's sign isn't settled.", "The elements' parts nearly cancel, so second variation may be far off a self-consistent result.", "The dipolar part is summed over the spin density of the run without spin–orbit coupling. It leaves out each atom's field on itself, taking an atom to be all the points that lie nearest to it.", "In its projected form, r²SCAN sees the spin density only along the direction that is being tested, so a tilt of the spins away from that direction has no exchange field. Symmetry lets the spins cant when they lie along some of these directions. The projected form leaves out the energy of that canting, which can exceed the whole anisotropy, and reverse its sign.", "The finest k-mesh has 5,760 points. The directions' energies are summed on it by tetrahedra, which have no smearing but converge more slowly with the k-mesh. The density, the spin and orbital moments and the elements' shares have a Gaussian smearing of 0.1 eV. The PAW data and the cutoff, of 561 eV, are the defaults of the DFT code."]}, "run_times": {"this_property": ["r²SCAN single point (6 atoms, 720 k-points, spin-polarised): 20 s on 8 vCPUs (Intel Xeon).", "NumPy and SciPy, dipolar sum over the spin density: 1 s on 8 vCPUs (Intel Xeon).", "r²SCAN single point with force-theorem magnetic anisotropy, continued from the converged state (6 atoms, 720 k-points, 5,760-point k-mesh for the non-self-consistent bands, spin-polarised): 4.9 min on 8 vCPUs (Intel Xeon).", "Together these used 42 vCPU-minutes."]}}